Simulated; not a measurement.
{"series": "dissociative adsorption, as the crystal changes (reaction: Si₂H₆(g) → SiH₃* + SiH₃*; face: (001)-β2(2×4); cover of the other sites: none; site: a threefold atom at the trench's edge and the dimer atom that it bears)", "what_changes": "the crystal", "about": "These values are gathered from the members' own records, and the series may have further members that aren't given here. A pair of members is compared in the methods that have both. The methods disagree on it if two put it in opposite orders, each by more than any stated margin, and it's otherwise too close to tell if one is within that margin. Signs are counted likewise. A percentage is null where the mean size is within the margin. Agreement between methods doesn't show that they're right.", "quantities": [{"quantity": "the barrier from the lowest earlier minimum on the surface to the saddle, in eV", "methods_and_checks": ["Plane-wave PAW DFT on slabs in the DFT code, with no zero-point terms. A learned potential proposed the structures, r²SCAN+rVV10 converged them, and any other method is a single point on those. This sort of step missed our check against measurements. Against 3 measured activation energies of hydrides' and HCl's sticking on Si(001) and Ge(001), with zero-point terms added and the lowest of our mechanisms for each, r²SCAN+rVV10 was off by 0.33 eV on average (98% of their mean size), and too low in each. On the same structures the error was 0.26 eV (77%) in HSE06-D3(BJ), 0.21 eV (62%) in rev-vdW-DF2, 0.19 eV (57%) in RPBE. An apparent activation energy of sticking is only a rough measure of the saddle's energy from the gas. RPBE has no dispersion term, so can put a state that dispersion binds, as it does a large adsorbed molecule, far too high. The methods' agreement is therefore also counted without it."], "members": [{"member": "GaAs, at a threefold atom at the trench's edge and the dimer atom that it bears (bare Ga and bare As)", "r²SCAN+rVV10": 1.48, "HSE06-D3(BJ)": 1.47, "rev-vdW-DF2": 1.46, "RPBE": 1.31, "ωB97M-V": 1.69}, {"member": "InAs, at a threefold atom at the trench's edge and the dimer atom that it bears (bare In and bare As)", "r²SCAN+rVV10": 1.4, "HSE06-D3(BJ)": 1.42, "rev-vdW-DF2": 1.37, "RPBE": 1.32}], "agreement": {"margin": 0.03, "all methods but RPBE": {"on_each_member's_sign": {"agree": 2, "disagree": 0}, "on_each_pair's_order": {"agree": 1, "disagree": 0}}, "all methods": {"on_each_member's_sign": {"agree": 2, "disagree": 0}, "on_each_pair's_order": {"agree": 0, "disagree": 0, "too_close_to_tell": 1}}, "HSE06-D3(BJ) against r²SCAN+rVV10": {"on_each_member's_sign": {"agree": 2, "disagree": 0}, "on_each_pair's_order": {"agree": 1, "disagree": 0}, "mean_difference": 0.005, "mean_absolute_difference_as_percent_of_the_mean_size": 1.0, "mean_absolute_difference_in_changes_between_members_as_percent_of_their_mean_size": 37.5}, "rev-vdW-DF2 against r²SCAN+rVV10": {"on_each_member's_sign": {"agree": 2, "disagree": 0}, "on_each_pair's_order": {"agree": 1, "disagree": 0}, "mean_difference": -0.025, "mean_absolute_difference_as_percent_of_the_mean_size": 1.7, "mean_absolute_difference_in_changes_between_members_as_percent_of_their_mean_size": 12.5}, "RPBE against r²SCAN+rVV10": {"on_each_member's_sign": {"agree": 2, "disagree": 0}, "on_each_pair's_order": {"agree": 0, "disagree": 0, "too_close_to_tell": 1}, "mean_difference": -0.125, "mean_absolute_difference_as_percent_of_the_mean_size": 8.7, "mean_absolute_difference_in_changes_between_members_as_percent_of_their_mean_size": 112.5}}}, {"quantity": "the largest rise on the whole way from the reactants to the products, any desorption included, in eV", "methods_and_checks": ["Plane-wave PAW DFT on slabs in the DFT code, with no zero-point terms. A learned potential proposed the structures, r²SCAN+rVV10 converged them, and any other method is a single point on those. This sort of step missed our check against measurements. Against 3 measured activation energies of hydrides' and HCl's sticking on Si(001) and Ge(001), with zero-point terms added and the lowest of our mechanisms for each, r²SCAN+rVV10 was off by 0.33 eV on average (98% of their mean size), and too low in each. On the same structures the error was 0.26 eV (77%) in HSE06-D3(BJ), 0.21 eV (62%) in rev-vdW-DF2, 0.19 eV (57%) in RPBE. An apparent activation energy of sticking is only a rough measure of the saddle's energy from the gas. RPBE has no dispersion term, so can put a state that dispersion binds, as it does a large adsorbed molecule, far too high. The methods' agreement is therefore also counted without it."], "members": [{"member": "GaAs, at a threefold atom at the trench's edge and the dimer atom that it bears (bare Ga and bare As)", "r²SCAN+rVV10": 1.48, "HSE06-D3(BJ)": 1.47, "rev-vdW-DF2": 1.46, "RPBE": 1.57, "ωB97M-V": 1.69}, {"member": "InAs, at a threefold atom at the trench's edge and the dimer atom that it bears (bare In and bare As)", "r²SCAN+rVV10": 1.4, "HSE06-D3(BJ)": 1.42, "rev-vdW-DF2": 1.37, "RPBE": 1.65}], "agreement": {"margin": 0.03, "all methods but RPBE": {"on_each_member's_sign": {"agree": 2, "disagree": 0}, "on_each_pair's_order": {"agree": 1, "disagree": 0}}, "all methods": {"on_each_member's_sign": {"agree": 2, "disagree": 0}, "on_each_pair's_order": {"agree": 0, "disagree": 1}}, "HSE06-D3(BJ) against r²SCAN+rVV10": {"on_each_member's_sign": {"agree": 2, "disagree": 0}, "on_each_pair's_order": {"agree": 1, "disagree": 0}, "mean_difference": 0.005, "mean_absolute_difference_as_percent_of_the_mean_size": 1.0, "mean_absolute_difference_in_changes_between_members_as_percent_of_their_mean_size": 37.5}, "rev-vdW-DF2 against r²SCAN+rVV10": {"on_each_member's_sign": {"agree": 2, "disagree": 0}, "on_each_pair's_order": {"agree": 1, "disagree": 0}, "mean_difference": -0.025, "mean_absolute_difference_as_percent_of_the_mean_size": 1.7, "mean_absolute_difference_in_changes_between_members_as_percent_of_their_mean_size": 12.5}, "RPBE against r²SCAN+rVV10": {"on_each_member's_sign": {"agree": 2, "disagree": 0}, "on_each_pair's_order": {"agree": 0, "disagree": 1}, "mean_difference": 0.17, "mean_absolute_difference_as_percent_of_the_mean_size": 11.8, "mean_absolute_difference_in_changes_between_members_as_percent_of_their_mean_size": 200.0}}}, {"quantity": "the saddle's energy from the gas, in eV", "methods_and_checks": ["Plane-wave PAW DFT on slabs in the DFT code, with no zero-point terms. A learned potential proposed the structures, r²SCAN+rVV10 converged them, and any other method is a single point on those. This sort of step missed our check against measurements. Against 3 measured activation energies of hydrides' and HCl's sticking on Si(001) and Ge(001), with zero-point terms added and the lowest of our mechanisms for each, r²SCAN+rVV10 was off by 0.33 eV on average (98% of their mean size), and too low in each. On the same structures the error was 0.26 eV (77%) in HSE06-D3(BJ), 0.21 eV (62%) in rev-vdW-DF2, 0.19 eV (57%) in RPBE. An apparent activation energy of sticking is only a rough measure of the saddle's energy from the gas. RPBE has no dispersion term, so can put a state that dispersion binds, as it does a large adsorbed molecule, far too high. The methods' agreement is therefore also counted without it."], "members": [{"member": "GaAs, at a threefold atom at the trench's edge and the dimer atom that it bears (bare Ga and bare As)", "r²SCAN+rVV10": 0.89, "HSE06-D3(BJ)": 0.65, "rev-vdW-DF2": 0.96, "RPBE": 1.57, "ωB97M-V": 1.02}, {"member": "InAs, at a threefold atom at the trench's edge and the dimer atom that it bears (bare In and bare As)", "r²SCAN+rVV10": 0.82, "HSE06-D3(BJ)": 0.62, "rev-vdW-DF2": 0.9, "RPBE": 1.65}], "agreement": {"margin": 0.03, "all methods but RPBE": {"on_each_member's_sign": {"agree": 2, "disagree": 0}, "on_each_pair's_order": {"agree": 0, "disagree": 0, "too_close_to_tell": 1}}, "all methods": {"on_each_member's_sign": {"agree": 2, "disagree": 0}, "on_each_pair's_order": {"agree": 0, "disagree": 1}}, "HSE06-D3(BJ) against r²SCAN+rVV10": {"on_each_member's_sign": {"agree": 2, "disagree": 0}, "on_each_pair's_order": {"agree": 0, "disagree": 0, "too_close_to_tell": 1}, "mean_difference": -0.22, "mean_absolute_difference_as_percent_of_the_mean_size": 25.7, "mean_absolute_difference_in_changes_between_members_as_percent_of_their_mean_size": 57.1}, "rev-vdW-DF2 against r²SCAN+rVV10": {"on_each_member's_sign": {"agree": 2, "disagree": 0}, "on_each_pair's_order": {"agree": 1, "disagree": 0}, "mean_difference": 0.075, "mean_absolute_difference_as_percent_of_the_mean_size": 8.8, "mean_absolute_difference_in_changes_between_members_as_percent_of_their_mean_size": 14.3}, "RPBE against r²SCAN+rVV10": {"on_each_member's_sign": {"agree": 2, "disagree": 0}, "on_each_pair's_order": {"agree": 0, "disagree": 1}, "mean_difference": 0.755, "mean_absolute_difference_as_percent_of_the_mean_size": 88.3, "mean_absolute_difference_in_changes_between_members_as_percent_of_their_mean_size": 214.3}}}, {"quantity": "the adsorption energy, in eV", "methods_and_checks": ["Plane-wave PAW DFT on slabs in the DFT code, with no zero-point terms. A learned potential proposed the structures, r²SCAN+rVV10 converged them, and any other method is a single point on those. This sort of step missed our check against measurements. Against 3 measured activation energies of hydrides' and HCl's sticking on Si(001) and Ge(001), with zero-point terms added and the lowest of our mechanisms for each, r²SCAN+rVV10 was off by 0.33 eV on average (98% of their mean size), and too low in each. On the same structures the error was 0.26 eV (77%) in HSE06-D3(BJ), 0.21 eV (62%) in rev-vdW-DF2, 0.19 eV (57%) in RPBE. An apparent activation energy of sticking is only a rough measure of the saddle's energy from the gas. RPBE has no dispersion term, so can put a state that dispersion binds, as it does a large adsorbed molecule, far too high. The methods' agreement is therefore also counted without it."], "members": [{"member": "GaAs, at a threefold atom at the trench's edge and the dimer atom that it bears (bare Ga and bare As)", "r²SCAN+rVV10": -0.59, "HSE06-D3(BJ)": -0.82, "rev-vdW-DF2": -0.5, "RPBE": 0.26, "ωB97M-V": -0.67}, {"member": "InAs, at a threefold atom at the trench's edge and the dimer atom that it bears (bare In and bare As)", "r²SCAN+rVV10": -0.57, "HSE06-D3(BJ)": -0.8, "rev-vdW-DF2": -0.46, "RPBE": 0.33}], "agreement": {"margin": 0.03, "all methods but RPBE": {"on_each_member's_sign": {"agree": 2, "disagree": 0}, "on_each_pair's_order": {"agree": 0, "disagree": 0, "too_close_to_tell": 1}}, "all methods": {"on_each_member's_sign": {"agree": 0, "disagree": 2}, "on_each_pair's_order": {"agree": 0, "disagree": 0, "too_close_to_tell": 1}}, "HSE06-D3(BJ) against r²SCAN+rVV10": {"on_each_member's_sign": {"agree": 2, "disagree": 0}, "on_each_pair's_order": {"agree": 0, "disagree": 0, "too_close_to_tell": 1}, "mean_difference": -0.23, "mean_absolute_difference_as_percent_of_the_mean_size": 39.7, "mean_absolute_difference_in_changes_between_members_as_percent_of_their_mean_size": null}, "rev-vdW-DF2 against r²SCAN+rVV10": {"on_each_member's_sign": {"agree": 2, "disagree": 0}, "on_each_pair's_order": {"agree": 0, "disagree": 0, "too_close_to_tell": 1}, "mean_difference": 0.1, "mean_absolute_difference_as_percent_of_the_mean_size": 17.2, "mean_absolute_difference_in_changes_between_members_as_percent_of_their_mean_size": null}, "RPBE against r²SCAN+rVV10": {"on_each_member's_sign": {"agree": 0, "disagree": 2}, "on_each_pair's_order": {"agree": 0, "disagree": 0, "too_close_to_tell": 1}, "mean_difference": 0.875, "mean_absolute_difference_as_percent_of_the_mean_size": 150.9, "mean_absolute_difference_in_changes_between_members_as_percent_of_their_mean_size": null}}}, {"quantity": "the reaction energy, in eV", "methods_and_checks": ["Plane-wave PAW DFT on slabs in the DFT code, with no zero-point terms. A learned potential proposed the structures, r²SCAN+rVV10 converged them, and any other method is a single point on those. This sort of step missed our check against measurements. Against 3 measured activation energies of hydrides' and HCl's sticking on Si(001) and Ge(001), with zero-point terms added and the lowest of our mechanisms for each, r²SCAN+rVV10 was off by 0.33 eV on average (98% of their mean size), and too low in each. On the same structures the error was 0.26 eV (77%) in HSE06-D3(BJ), 0.21 eV (62%) in rev-vdW-DF2, 0.19 eV (57%) in RPBE. An apparent activation energy of sticking is only a rough measure of the saddle's energy from the gas. RPBE has no dispersion term, so can put a state that dispersion binds, as it does a large adsorbed molecule, far too high. The methods' agreement is therefore also counted without it."], "members": [{"member": "GaAs, at a threefold atom at the trench's edge and the dimer atom that it bears (bare Ga and bare As)", "r²SCAN+rVV10": -1.12, "HSE06-D3(BJ)": -1.4, "rev-vdW-DF2": -0.93, "RPBE": -0.29, "ωB97M-V": -1.26}, {"member": "InAs, at a threefold atom at the trench's edge and the dimer atom that it bears (bare In and bare As)", "r²SCAN+rVV10": -0.95, "HSE06-D3(BJ)": -1.22, "rev-vdW-DF2": -0.77, "RPBE": -0.21}], "agreement": {"margin": 0.03, "all methods but RPBE": {"on_each_member's_sign": {"agree": 2, "disagree": 0}, "on_each_pair's_order": {"agree": 1, "disagree": 0}}, "all methods": {"on_each_member's_sign": {"agree": 2, "disagree": 0}, "on_each_pair's_order": {"agree": 1, "disagree": 0}}, "HSE06-D3(BJ) against r²SCAN+rVV10": {"on_each_member's_sign": {"agree": 2, "disagree": 0}, "on_each_pair's_order": {"agree": 1, "disagree": 0}, "mean_difference": -0.275, "mean_absolute_difference_as_percent_of_the_mean_size": 26.6, "mean_absolute_difference_in_changes_between_members_as_percent_of_their_mean_size": 5.9}, "rev-vdW-DF2 against r²SCAN+rVV10": {"on_each_member's_sign": {"agree": 2, "disagree": 0}, "on_each_pair's_order": {"agree": 1, "disagree": 0}, "mean_difference": 0.185, "mean_absolute_difference_as_percent_of_the_mean_size": 17.9, "mean_absolute_difference_in_changes_between_members_as_percent_of_their_mean_size": 5.9}, "RPBE against r²SCAN+rVV10": {"on_each_member's_sign": {"agree": 2, "disagree": 0}, "on_each_pair's_order": {"agree": 1, "disagree": 0}, "mean_difference": 0.785, "mean_absolute_difference_as_percent_of_the_mean_size": 75.8, "mean_absolute_difference_in_changes_between_members_as_percent_of_their_mean_size": 52.9}}}]}